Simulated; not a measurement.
{"formula": "Ca5Pd2Au2", "space_group": "Cmce", "property": "electric field gradients and quadrupole couplings", "method": {"name": "r²SCAN", "program": "our DFT code", "known_error": "These runs use's own PAW data, which differ from the ground state's."}, "notes": ["The gradients are for atoms at rest. Vzz is the tensor's principal value of largest size. A coupling is the size of eQVzz/h, for the isotope's tabulated quadrupole moment Q (Stone, IAEA, INDC(NDS)-0833, 2021). A site's number counts its element's sites in the structure's order.", "Spin–orbit coupling is left out, which can move the gradients at and beside Au. In our tests it moved some heavy elements' by next to nothing, and Bi's in Bi₂Se₃ by over half."], "caution": "Some of these results are doubtful; see the notes after them.", "structure": {"cell": {"a": 15.21, "b": 7.751, "c": 7.779}, "sites": [["Ca", "4a", 0, 0, 0], ["Ca", "16g", 0.1347, 0.1707, 0.3336], ["Pd", "8f", 0, 0.1241, 0.6248], ["Au", "8d", 0.2023, 0, 0]], "relaxed_in": "r²SCAN", "starting_structure": "a calculated one from the Alexandria database"}, "values": {"sites": {"Ca1": {"Vzz_1e21_V_per_m2": 0.99, "asymmetry": 0.35, "isotope": "43Ca", "quadrupole_coupling_size_MHz": 0.973, "highest_NQR_line_MHz": 0.206}, "Ca2": {"Vzz_1e21_V_per_m2": -0.4, "asymmetry": 0.81, "isotope": "43Ca", "quadrupole_coupling_size_MHz": 0.397, "highest_NQR_line_MHz": 0.079}, "Pd": {"Vzz_1e21_V_per_m2": -6.16, "asymmetry": 0.21, "isotope": "105Pd", "quadrupole_coupling_size_MHz": 98.3, "highest_NQR_line_MHz": 29.2}, "Au": {"Vzz_1e21_V_per_m2": 1.85, "asymmetry": 0.29, "Vzz_axis": "along a (towards a neighbouring Ca)", "isotope": "197Au", "quadrupole_coupling_size_MHz": 24.5, "highest_NQR_line_MHz": 12.4}}}, "ground_state": {"method": "r²SCAN", "program": "our DFT code", "energy_above_hull_meV_per_atom": 25, "magnetic_order": "none"}, "notes_on_the_results": {"notes": ["At Au, a coarser mesh of k-points changes the gradient by 13%.", "By Löwdin's projections in our DFT code, Au's d orbitals hold 9.72 electrons, and dxy + dx²−y² − (dxz + dyz)/2 − dz² is +0.01, with z along the axis of Vzz. These counts move charge from anions to cations, so they compare only between sites with like neighbours, and to about 0.03 electron. A positive imbalance makes Vzz more positive, but uneven p orbitals, which aren't counted, often outweigh it.", "The gradient at Pd is what is left of large parts that cancel. In our repeats of gradients over 0.3 × 10²¹ V/m² that passed our other checks, our DFT code's and VASP's sizes differed by over a quarter at 3 of 36 sites of Pd.", "The gradient at Au is less sure than the known error says. Those of linear gold(I) were 11 to 38% too small, and those of square-planar gold(III) up to 1.9 mm/s off, most of all where the measured one is near zero.", "At Ca1, Ca2 and Pd, a coarser mesh of k-points may change the gradient by up to a quarter, or by 0.04 × 10²¹ V/m² where it is small.", "Where the asymmetry is near 1, Vzz's sign and axis say little."]}, "run_times": {"this_property": ["Our DFT code, r²SCAN single point with electric field gradients (18 atoms, 448 k-points): 3.1 min on 4 vCPUs (Intel Xeon).", "Our DFT code, r²SCAN single point with electric field gradients on a coarser k-mesh as a check (18 atoms, 200 k-points): 2.3 min on 4 vCPUs (Intel Xeon).", "Our DFT code, r²SCAN single point (18 atoms, 200 k-points): 37 s on 16 vCPUs (Intel Xeon).", "Together these used 31 vCPU-minutes."]}}